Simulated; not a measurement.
{"formula": "MgTe2", "space_group": "Pa-3", "property": "Seebeck coefficient against doping and temperature", "of": {"carriers": "holes"}, "method": {"name": "Boltzmann equation at a constant relaxation time, on HSE06's bands with spin–orbit coupling, as our own script fitted them to its levels and r²SCAN's", "program": "The DFT code and BoltzTraP2 26.3.1"}, "notes": ["BoltzTraP2 interpolated the bands from 146 k-points that symmetry leaves distinct, and misses further points near the edges by about 2 meV.", "Each mass is that of one parabolic band with as many holes and the same conductivity or Seebeck coefficient.", "While one sign of carrier conducts, the coefficient depends on how the relaxation time changes with energy, and not on its length. The second set of values has scattering in proportion to the density of states, which in doped crystals missed measurements by more, nearly always falling short, and sometimes had the wrong sign.", "The highest power factor is sought among the dopings of 10¹⁷ to 10²¹ per cm³ that give the coefficient the carriers' own sign, and leave the Fermi level within 0.5 eV of the gap.", "Doping only moves the Fermi level in the static crystal's bands, which is crude at 10²¹ per cm³. Phonon drag and polarons are left out, and whether the crystal can be so doped or so heated isn't calculated.", "The remaining notes are on the crystal's structure and ground state.", "The gap in r²SCAN+rVV10 is typically 20 to 30% too narrow, by our tests."], "caution": "Some of these results are doubtful; see the notes after them.", "values": {"net_doping_per_cm3": [1e+18, 1e+19, 1e+20, 1e+21], "seebeck_coefficient_microvolt_per_K": {"300 K": [602, 404, 210, 52], "600 K": [673, 475, 278, 93], "900 K": [711, 513, 315, 123]}, "seebeck_coefficient_with_scattering_by_density_of_states_microvolt_per_K": {"300 K": [571, 374, 184, 35], "600 K": [645, 446, 250, 67], "900 K": [682, 483, 286, 94]}, "conductivity_over_relaxation_time_1e18_per_ohm_m_s": {"300 K": [0.045, 0.45, 4.5, 40], "600 K": [0.043, 0.42, 4.2, 38], "900 K": [0.039, 0.39, 3.8, 34]}, "undoped_seebeck_coefficient_microvolt_per_K": {"900 K": 435}, "undoped_seebeck_coefficient_with_scattering_by_density_of_states_microvolt_per_K": {"900 K": -56}, "undoped_conductivity_over_relaxation_time_1e18_per_ohm_m_s": {"900 K": 0.00026}, "undoped_carriers_of_each_sign_per_cm3": {"900 K": 4600000000000000.0}, "fermi_level_below_the_valence_band_top_eV": {"300 K": [-0.12, -0.06, 0.01, 0.15], "600 K": [-0.29, -0.17, -0.04, 0.14], "900 K": [-0.48, -0.3, -0.11, 0.12]}, "conductivity_mass_in_electron_masses": {"300 K": [0.62, 0.62, 0.63, 0.7], "600 K": [0.66, 0.66, 0.67, 0.75], "900 K": [0.73, 0.73, 0.74, 0.83]}, "seebeck_mass_in_electron_masses": {"300 K": [2.3, 2.3, 2.3, 1.7], "600 K": [2.0, 2.0, 2.0, 1.7], "900 K": [1.8, 1.8, 1.8, 1.5]}, "highest_power_factor_over_relaxation_time_1e10_W_per_m_K2_s": {"300 K": 21, "600 K": 43, "900 K": 58}, "doping_at_that_power_factor_per_cm3": {"300 K": 2e+20, "600 K": 4e+20, "900 K": 5e+20}, "seebeck_coefficient_at_that_power_factor_microvolt_per_K": {"300 K": 158, "600 K": 169, "900 K": 175}, "gap_of_these_bands_eV": 1.73}, "structure": {"cell": {"a": 7.044}, "sites": [["Mg", "4a", 0, 0, 0], ["Te", "8c", 0.3868, 0.3868, 0.3868]], "relaxed_in": "r²SCAN+rVV10", "starting_structure": "a measured one from the Crystallography Open Database"}, "ground_state": {"method": "r²SCAN+rVV10", "program": "dft", "energy_above_hull_meV_per_atom": 0, "magnetic_order": "none"}, "notes_on_the_results": {"notes": ["The bands are r²SCAN's, corrected by a fit to HSE06's own levels at 34 k-points. Near the edges the fit misses a point that is left out of it by about 3 meV, on average.", "The bands have a gap of 1.73 eV, against a gap of 1.29 eV in r²SCAN with spin–orbit coupling.", "Within 0.3 eV of their top, the valence bands have maxima at Γ (one valley, shared by 2 bands).", "The undoped values hang on the gap, and the coefficient above all on the assumption that electrons and holes have the same relaxation time. At 900 K the two sets disagree even in its sign, so the bands alone don't settle it. At 900 K they hold only for a perfect crystal, since a real one's defects can outnumber so few carriers. At 900 K the coefficient can be tens of μV/K off, since the sums count no state over 18 kT from the Fermi level. At 300 and 600 K the gap is too wide for the sums to give them."], "on_the_method": {"known_error": "In our only tests with gaps over 1 eV in r²SCAN, on three oxides and TiCoSb, whose gaps reach 2.2 eV, it fell short of all 14 measured coefficients, typically by a third."}}, "run_times": {"this_property": ["r²SCAN single point, 2 runs (12 atoms): 5 s (32 k-points) and 13 s (108 k-points) on 4 vCPUs.", "r²SCAN single point with band energies, 2 runs (12 atoms, 32 k-points): 7 s (bands at 9 k-points) and 11 s (bands at 33 k-points) on 4 vCPUs.", "r²SCAN+SOC single point with band energies, 6 runs (12 atoms, 32 k-points): from 9 s (bands at 4 k-points) to 42 s (bands at 82 k-points) on 16 vCPUs (AMD EPYC), summing to 2.1 min.", "Gaussian-process model of a hybrid's correction to the bands, 3 runs: 2 s each on 4 vCPUs (AMD EPYC), summing to 6 s.", "HSE06+SOC single point with band energies, 5 runs (12 atoms, 3×3×3 k-mesh, bands at 6 k-points, light settings): 78 s to 1.9 min each on 32 vCPUs (AMD EPYC), summing to 8.1 min.", "BoltzTraP2, band interpolation and Boltzmann transport (12 atoms, 9 bands, 146 irreducible k-points): 5 s on 4 vCPUs (AMD EPYC).", "BoltzTraP2, band interpolation and search for valleys (12 atoms, 9 bands, 146 irreducible k-points): 3 s on 4 vCPUs (AMD EPYC).", "Together these used 4.9 vCPU-hours."]}}